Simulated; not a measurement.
{"formula": "BiMg2VO6", "space_group": "Pnma", "property": "the electronic and static permittivities, Born charges and optical vibrations at Γ", "method": {"name": "the dielectric response, starting from the crystal as relaxed in HSEsol", "program": "our DFT code", "run_in": "HSEsol", "by_quantity": ["birefringence: HSEsol, of the electrons alone, at long wavelengths; in size", "refractive index: HSEsol, of the electrons alone, at long wavelengths"], "in_general": "Perturbation theory gives the electronic permittivity and, except in most magnets, the Born charges. Where it can't take the ground state's functional, another stands in. Harmonic vibrations give the ions' part. Against measurements, r²SCAN's electronic permittivity was typically 5% off (HSE06's 2%), at worst 31% high or 66% low, and the top frequency 3%. Across 120 crystals, r²SCAN's static permittivity was typically 4% off below 20, and 21% above. Our DFT code gives the electrons' response and force constants. A repeat uses VASP. Our own scripts take slopes where runs give only forces or Berry phases, impose symmetry and sum rules, find the modes, and apply Gonze and Lee's formulas.", "caveats": ["Our DFT code calculated the response to a field and the vibrations at Γ by perturbation theory in HSEsol, for the relaxed crystal. The force constants come from a coarser k-mesh than usual, and are corrected by the change that r²SCAN shows between the two. The field's k-mesh was a little too coarse. So the response is corrected by two thirds of the change that r²SCAN shows from that mesh to a converged one, since HSE06's electronic permittivity changed by about that share in our tests.", "Those differ slightly, which adds to the error of any difference between the runs, and can by itself fail a check."]}, "values": {"electronic_permittivity": 3.64, "static_permittivity": 12.0, "refractive_index": 1.908, "birefringence": 0.131, "lowest_optical_vibration_at_Γ_in_cm⁻¹": 36, "highest_vibration_at_Γ_without_the_longitudinal_shift_in_cm⁻¹": 1013, "highest_vibration_at_Γ_with_the_longitudinal_shift_in_cm⁻¹": 1013}, "structure": {"cell": {"a": 12.135, "b": 5.401, "c": 7.857}, "sites": [["Bi", "4c", 0.0922, 0.25, 0.0126], ["Mg", "4c", 0.406, 0.25, 0.1868], ["Mg", "4c", 0.4157, 0.25, 0.8007], ["V", "4c", 0.1986, 0.25, 0.4785], ["O", "4c", 0.2571, 0.25, 0.287], ["O", "4c", 0.2949, 0.25, 0.6297], ["O", "8d", 0.0072, 0.503, 0.831], ["O", "8d", 0.1176, 0.508, 0.4928]], "relaxed_in": "HSEsol", "starting_structure": "a calculated one from the Materials Project"}, "notes_on_the_results": {"notes": ["Our DFT code calculated the response to a field and the vibrations at Γ by perturbation theory in HSEsol, for the relaxed crystal. The force constants come from a coarser k-mesh than usual, and are corrected by the change that r²SCAN shows between the two. The field's k-mesh was a little too coarse. So the response is corrected by two thirds of the change that r²SCAN shows from that mesh to a converged one, since HSE06's electronic permittivity changed by about that share in our tests. Uncorrected, its mean is 3.62.", "Electronic permittivity ε∞, with the ions held: 3.49 along a, 3.96 along b and 3.46 along c, with a mean of 3.64. Well below the gap and above the vibrations, the mean gives a refractive index of 1.908, and the birefringence is 0.131.", "Born charges in e, as means over directions, with their range over an element's sites: Bi +3.50, Mg +2.35, V +3.67, O −2.11 to −1.77.", "Static permittivity, with the ions free and the cell held: 8.35 along a, 17.8 along b and 9.84 along c, with a mean of 12.0. Of the 8.36 that the ions add to the mean, 2.31 comes from the vibration at 66 cm⁻¹ (kinetic energy 49% O, 32% Bi and 16% V), 1.12 from that at 307 cm⁻¹ (84% O and 15% Mg) and 0.69 from that at 92 cm⁻¹ (57% O, 23% Bi and 20% V). The polar vibrations' mean frequency, weighted by what each adds and taken over inverse squares, is 104 cm⁻¹.", "Optical vibrations at Γ, without the longitudinal shift, run from 36 to 1013 cm⁻¹, and number 117. The lowest one's kinetic energy is 76% Bi and 16% O, and the highest one's 78% O and 20% V. With the field that a long polar wave brings, the polar vibrations reach 1007 cm⁻¹ at most, so the highest frequency is still the 1013 of one that isn't polar."]}, "run_times": {"this_calculation": ["Our DFT code, HSEsol DFPT Γ-point phonons with their ground state (40 atoms, 8 k-points): 40 min on 32 vCPUs (AMD EPYC).", "Our DFT code, r²SCAN DFPT Γ-point phonons with their ground state, 2 runs (40 atoms): 65 s (8 k-points) and 3.8 min (24 k-points) on 16 vCPUs (AMD EPYC).", "Our DFT code, HSEsol single point (40 atoms, 6 k-points): 67 s on 16 vCPUs (AMD EPYC).", "Our DFT code, HSEsol DFPT permittivity and Born charges with their ground state (40 atoms, 6 k-points): 11 min on 16 vCPUs (AMD EPYC).", "Our DFT code, r²SCAN DFPT permittivity and Born charges with their ground state (40 atoms, 6 k-points): 70 s on 16 vCPUs (AMD EPYC).", "Our DFT code, r²SCAN DFPT permittivity and Born charges with their ground state (40 atoms, 24 k-points, further k-points of its own for the field's response): 58 s on 16 vCPUs (Intel Xeon).", "Together these used 26 vCPU-hours."]}}